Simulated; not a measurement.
{"formula": "NiVTe2", "space_group": "Pmna", "property": "electric field gradients and quadrupole couplings", "method": {"name": "r²SCAN+rVV10", "program": "our DFT code", "known_error": "In our tests on 74 crystals, none a known magnet or with a U, 83 quadrupole couplings lay typically 10% from the measured ones, but small ones can be far off, and in four salts with nearly degenerate d orbitals Fe's Mössbauer splittings were mostly 1.6 to 3 times too large."}, "notes": ["The gradients are for atoms at rest. Vzz is the tensor's principal value of largest size. A coupling is the size of eQVzz/h, for the isotope's tabulated quadrupole moment Q (Stone, IAEA, INDC(NDS)-0833, 2021). A site's number counts its element's sites in the structure's order.", "Spin–orbit coupling is left out, which can move the gradients at and beside Te. In our tests it moved some heavy elements' by next to nothing, and Bi's in Bi₂Se₃ by over half.", "The gradient at Ni is less sure than the known error says. In our repeats of gradients over 0.3 × 10²¹ V/m² that passed our other checks, our DFT code's and VASP's sizes differed by over a quarter at 17 of 48 sites of Ni and 12 of 44 of Ir, against 4% of all others.", "The gradients are those of the magnetic state, whose order, uneven filling of the orbitals or slight distortion can give a site a gradient or an asymmetry that the structure's symmetry forbids. Where it makes a site's atoms differ, the largest is given. An NQR line leaves out the hyperfine field of that order, which would split it.", "The remaining notes are on the crystal's structure and ground state.", "r²SCAN+rVV10 can give a metal moments that are too large, or that the real one lacks, and can choose the wrong order."], "caution": "Some of these results are doubtful; see the notes after them.", "structure": {"cell": {"a": 7.852, "b": 7.274, "c": 6.132}, "sites": [["Ni", "4h", 0, 0.1204, 0.151], ["V", "4e", 0.2871, 0, 0], ["Te", "4g", 0.25, 0.3144, 0.25], ["Te", "4h", 0, 0.2117, 0.7521]], "relaxed_in": "r²SCAN+rVV10", "starting_structure": "a calculated one, made by putting other elements into a structure from the Materials Project or the Crystallography Open Database and relaxing it with the learned potential PET-OMat"}, "values": {"sites": {"Ni": {"Vzz_1e21_V_per_m2": -0.61, "asymmetry": 0.55, "isotope": "61Ni", "quadrupole_coupling_size_MHz": 2.38, "highest_NQR_line_MHz": 1.25}, "V": {"Vzz_1e21_V_per_m2": -2.36, "asymmetry": 0.35, "Vzz_axis": "at 61° to its shortest bond (to Ni)", "isotope": "51V", "quadrupole_coupling_size_MHz": 2.97, "highest_NQR_line_MHz": 0.629}, "Te1": {"Vzz_1e21_V_per_m2": 20.4, "asymmetry": 0.05}, "Te2": {"Vzz_1e21_V_per_m2": -15.2, "asymmetry": 0.69}}}, "ground_state": {"method": "r²SCAN+rVV10", "program": "our DFT code", "energy_above_hull_meV_per_atom": 13, "magnetic_order": "antiferromagnetic"}, "notes_on_the_results": {"notes": ["By Löwdin's projections, V's d orbitals hold 3.95 electrons, and dxy + dx²−y² − (dxz + dyz)/2 − dz² is −0.07, with z along the axis of Vzz. These counts move charge from anions to cations, so they compare only between sites with like neighbours, and to about 0.03 electron. A positive imbalance makes Vzz more positive, but uneven p orbitals, which aren't counted, often outweigh it.", "At Ni, Te1 and Te2, a coarser mesh of k-points may change the gradient by up to a quarter, or by 0.04 × 10²¹ V/m² where it is small.", "The remaining notes are on the crystal's structure and ground state.", "A non-collinear magnetic order, of which none was calculated, is likely to be lower.", "Against the structure on which the magnetic orders were first compared, the lowest one's relaxation strains the crystal by up to 1.3% and shifts atoms by up to 0.08 Å."]}, "run_times": {"this_property": ["Our DFT code, r²SCAN+rVV10 single point with electric field gradients, 2 runs (16 atoms, spin-polarised): 63 s (240 k-points) and 3.6 min (560 k-points) on 16 vCPUs (AMD EPYC).", "Our DFT code, r²SCAN+rVV10 single point (16 atoms, 240 k-points, spin-polarised): 2.9 min on 16 vCPUs (Intel Xeon).", "Together these used 2.0 vCPU-hours."]}}